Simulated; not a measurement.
{"property": "hyperfine couplings of a paramagnetic defect, as ESR and ENDOR would see them", "host": "bixbyite Y₂O₃", "formula": "Y2O3", "defect": "Si on a site of Y next to a vacancy of O", "symbol": "Si_Y–v_O", "charge": 2, "spin_S": "1/2", "lies_on": "site 2 of Y's 2 kinds (6 O at a mean 2.28 Å in the crystal)", "method": "Every coupling is calculated by DFT, and not measured, in the plane-wave PAW program VASP 6.6.1 (a patched build), with the tensors as in Szász, Hornos, Marsman and Gali (Phys. Rev. B 88, 075202). Each is under its method's name: the screened hybrid HSE06; DD-PBE0, an unscreened hybrid with a share of 1/ε∞ = 0.267 of exact exchange (with ε∞ from r²SCAN in our DFT code); the meta-GGA r²SCAN; or the GGA PBEsol. With less exact exchange a trapped carrier tends to spread further. The cell has 160 sites, on r²SCAN's lattice from our DFT code, with the Γ point alone, a cutoff of 400 eV and the PAW files O, Si_GW and Y_sv. The starting structure and the spin came from an earlier search over sites, shapes and spins, in r²SCAN and HSE06 in our DFT code. HSE06 relaxed it at that spin, aiming at forces under 0.05 eV/Å. Each method was then made self-consistent at that one structure and spin, from HSE06's orbitals. The contact term includes VASP's perturbative term for the core's polarisation at O, which VASP finds with a GGA's potential in every method. It leaves out the frozen core's polarisation at Si and Y. The calculation is scalar-relativistic, with no spin–orbit coupling, and so has no g shift and no orbital term. It has no vibrations either. Nuclear spins, moments and abundances are from EasySpin's table, after Stone (IAEA INDC(NDS)-0658 and 0650).", "lab_check": "Couplings of a host's own d metal, or of a guest like it, with spin in its d shell are hardly checked, and may be as poor as those of other transition metals. For transition-metal guests' own nuclei, the method missed its check against 28 measured couplings: HSE06's median error in a coupling's size was 39%, with 8 within 30%. DD-PBE0's was 39%, r²SCAN's 51% and PBEsol's 48%. Even the 16 d³ and d⁵ ions of V to Fe, which have little orbital moment, were all too small in size in HSE06, by 30 to 57%. The 5 d⁷ and d⁸ ions of Co, Ni and Cu, whose orbital term is left out, were all too large, by 15 to 216%. For nuclei other than transition-metal guests' own, the method passed its check against 73 measured couplings of 45 centres: HSE06's median error in a coupling's size was 7%, with 65 within 30%. DD-PBE0's was 7%, r²SCAN's 10% and PBEsol's 19%. HSE06's median error in 16 measured quadrupole couplings' sizes was 8%, and 58 of 71 centres had the point group of their source's model. Signs weren't checked, and many of the measured values were read from abstracts or from others' tables. Another 8 measured centres have no finished calculation.", "known_error": "In tests in HSE06 on a few centres, the largest coupling of the atom with the most spin changed by up to 7% in a cell twice as large (5 centres, in SiC, AlN, Si₃N₄ and HfO₂), by up to 3% with a higher cutoff and finer grids (9 centres), and by under 1% when relaxed further (10). In the first two of those tests, weaker couplings changed by up to 11% and 6%. All of those were at the Γ point. For five more centres in smaller cells of InGaZnO₄, In₂O₃ and ZnO, three of them at a mean-value point, the higher cutoff and finer grids changed none by over 4%. In narrower gaps the spin reaches further, and the errors are larger: for Se⁺ in Si, in PBEsol, 512 sites on a mesh changed the nearest Si's coupling by about 20%, and a weaker one by over a factor of two. Each PAW file was tested on a few small radicals or free ions, against all-electron X2C in PySCF in the same functional, with the coupling's operator by our own code. Each isotope below has VASP's error in a for the worst test with s-like spin, and for the worst with pure p or d spin, whose a comes from polarisation alone, where there was such a test. Those errors are percentages of the all-electron HSE06 value, and a positive one lies on the side away from zero. With p or d spin, much of r²SCAN's and PBEsol's difference from HSE06 in a is this error in the core's treatment, so b and the atoms' spins compare the functionals more fairly. The field gradients weren't tested in that way. Quadrupole couplings of B, Zn, Ga, Ge and In may be somewhat off. Searching 61 defects again, with three times the random moves, found a lower state at 7 of their 183 stable charges (4%).", "definitions": "Couplings are for H = S·A·I, with the state's whole spin S, and include the sign of the isotope's magnetic moment. The isotropic part a is the contact term. The axial part b is half of the dipolar principal value of largest size, so an axial tensor has a + 2b along its axis and a − b across it. At g = 2, 28.0 MHz splits a line by 1 mT. Vzz is the electric field gradient's principal value of largest size, and η is |Vxx − Vyy|/|Vzz|. In the methods other than HSE06, b and Vzz are from the principal values whose axes lie nearest to HSE06's. An atom's spin is the net spin, in electrons, of all the space that is nearer to it than to any other atom, so a vacancy's is shared among its neighbours. The parts by angular momentum are those within its PAW sphere, which misses much of a diffuse orbital and can take in some of a neighbour's. Places are in Å from the defect's middle. They and the axes are in the Cartesian frame of the primitive cell below. A small v is a vacancy.", "notes": ["Spin lies in the d shell of Y. Except in high-spin d⁵ and octahedral d³, the missing orbital term can change its couplings by up to a factor of three, or even their sign."], "structure_in_HSE06": {"in_words": "One Si lies 0.33 Å from a 6-fold site of Y, with 4 O at 1.68 to 1.69 Å. A 4-fold site of O is empty, 2.48 Å from the Si.", "atoms_as_element_x_y_z_spin": ["Si 0.79 -0.73 0.61 0.01", "O -0.08 0.31 1.61 0.04", "O -0.10 -1.66 -0.46 0.03", "O 1.82 -1.65 1.58 0.00", "O 1.83 0.19 -0.36 0.02", "Y -1.85 1.89 0.97 0.23", "Y -1.88 -0.78 -2.01 0.19", "Y 0.86 1.59 -2.06 0.23", "O -0.45 0.27 -3.39 0.03", "O -1.00 -2.52 2.18 0.00", "O -2.87 3.02 -0.60 0.07"]}, "spin_on_all_atoms_by_element": {"HSE06": {"O": 0.31, "Si": 0.01, "Y": 0.68}, "DD-PBE0": {"O": 0.31, "Si": 0.01, "Y": 0.68}, "r²SCAN": {"O": 0.32, "Si": 0.01, "Y": 0.67}, "PBEsol": {"O": 0.33, "Si": 0.01, "Y": 0.66}}, "isotopes": {"²⁹Si": {"I": "1/2", "γ/2π_MHz/T": -8.465, "natural_abundance_percent": 4.6832, "tests_on_radicals": {"with s-like spin": {"all_electron_a_in_HSE06_MHz": -416, "VASP's_error_percent": {"HSE06": 1, "r²SCAN": -5, "PBEsol": 2}}, "with pure p spin": {"all_electron_a_in_HSE06_MHz": -145, "VASP's_error_percent": {"HSE06": 3, "r²SCAN": -15, "PBEsol": 8}}, "VASP's_error_in_b_in_HSE06_percent": -1}}, "⁸⁹Y": {"I": "1/2", "γ/2π_MHz/T": -2.095, "natural_abundance_percent": 100.0, "tests_on_radicals": {"with pure d spin": "none", "with s-like spin": {"all_electron_a_in_HSE06_MHz": -782, "VASP's_error_percent": {"HSE06": 3, "r²SCAN": 4, "PBEsol": 3}}, "VASP's_error_in_b_in_HSE06_percent": 8}}, "¹⁷O": {"I": "5/2", "γ/2π_MHz/T": -5.774, "Q_barn": -0.0256, "natural_abundance_percent": 0.038, "tests_on_radicals": {"with s-like spin": {"all_electron_a_in_HSE06_MHz": -275, "VASP's_error_percent": {"HSE06": 3, "r²SCAN": 15, "PBEsol": 6}}, "with pure p spin": {"all_electron_a_in_HSE06_MHz": -58.8, "VASP's_error_percent": {"HSE06": 5, "r²SCAN": 69, "PBEsol": 19}}, "VASP's_error_in_b_in_HSE06_percent": 2}}}, "about_the_shells": "No symmetry was imposed on the runs. The approximate point group has those of the crystal's operations that keep the nearby atoms within 0.07 Å (0.2 Å in a flexible network, if its bonds match), and the main spins and their couplings within 15%, in HSE06 or on a mesh if one was run. Spins and tensors are averaged over it, since the supercell and its k-point often have less symmetry than the defect. Where they split like nuclei by more than that, the group found is too low. A shell is the nuclei of one element that lie about as far from the defect's middle and whose principal values match within about 5% of the largest, by symmetry or by chance. Its values are their mean, and its place, neighbours and axis are those of one of them. Only the defect's own atoms, those with the most spin and the most strongly coupled are given, and none that lies nearly as close to the defect's image in the next cell. The values are for one frozen structure, whose spin can be gathered on fewer atoms than ESR finds. A real centre that hops or tunnels between like distortions shows their average, and one on another of the host's sites may differ.", "approximate_point_group": "C1", "shells": [{"nucleus": "²⁹Si", "count": 1, "role": "the defect's own", "place_Å": "0.79 -0.73 0.61", "from_the_nearest_atom_with_the_most_spin_Å": 3.74, "neighbours": "4 O at 1.68 to 1.69 Å", "spin_on_each_atom": {"HSE06": 0.01, "DD-PBE0": 0.01, "r²SCAN": 0.009, "PBEsol": 0.01}, "spin_in_its_sphere_in_HSE06": {"p": -0.001}, "isotropic_a_MHz": {"HSE06": 3.12, "DD-PBE0": 3.19, "r²SCAN": 2.22, "PBEsol": 2.89}, "axial_b_MHz": {"HSE06": -0.3, "DD-PBE0": -0.3, "r²SCAN": -0.3, "PBEsol": -0.32}, "principal_values_in_HSE06_MHz": [3.45, 3.4, 2.51], "axis_of_b_in_HSE06": "-0.60 0.60 -0.53"}, {"nucleus": "⁸⁹Y", "count": 1, "role": "the one with the most spin in HSE06", "place_Å": "-1.85 1.89 0.97", "neighbours": "5 O at 2.19 to 2.46 Å", "spin_on_each_atom": {"HSE06": 0.233, "DD-PBE0": 0.233, "r²SCAN": 0.23, "PBEsol": 0.217}, "spin_in_its_sphere_in_HSE06": {"s": 0.017, "p": 0.043, "d": 0.056, "f": 0.003}, "isotropic_a_MHz": {"HSE06": -84.0, "DD-PBE0": -84.2, "r²SCAN": -88.3, "PBEsol": -84.5}, "axial_b_MHz": {"HSE06": -6.03, "DD-PBE0": -6.11, "r²SCAN": -6.69, "PBEsol": -5.47}, "principal_values_in_HSE06_MHz": [-96.1, -78.9, -77.1], "axis_of_b_in_HSE06": "-0.40 0.41 0.82"}, {"nucleus": "⁸⁹Y", "count": 1, "place_Å": "0.86 1.59 -2.06", "from_the_nearest_atom_with_the_most_spin_Å": 4.08, "neighbours": "5 O at 2.19 to 2.41 Å", "spin_on_each_atom": {"HSE06": 0.227, "DD-PBE0": 0.226, "r²SCAN": 0.225, "PBEsol": 0.216}, "spin_in_its_sphere_in_HSE06": {"s": 0.016, "p": 0.039, "d": 0.068, "f": 0.002}, "isotropic_a_MHz": {"HSE06": -78.3, "DD-PBE0": -78.2, "r²SCAN": -81.9, "PBEsol": -81.0}, "axial_b_MHz": {"HSE06": -5.15, "DD-PBE0": -5.23, "r²SCAN": -5.76, "PBEsol": -4.71}, "principal_values_in_HSE06_MHz": [-88.6, -73.3, -72.9], "axis_of_b_in_HSE06": "0.80 0.02 -0.60"}, {"nucleus": "⁸⁹Y", "count": 1, "place_Å": "-1.88 -0.78 -2.01", "from_the_nearest_atom_with_the_most_spin_Å": 4.01, "neighbours": "5 O at 2.20 to 2.51 Å", "spin_on_each_atom": {"HSE06": 0.189, "DD-PBE0": 0.189, "r²SCAN": 0.187, "PBEsol": 0.179}, "spin_in_its_sphere_in_HSE06": {"s": 0.013, "p": 0.039, "d": 0.045, "f": 0.003}, "isotropic_a_MHz": {"HSE06": -63.8, "DD-PBE0": -63.6, "r²SCAN": -67.6, "PBEsol": -68.4}, "axial_b_MHz": {"HSE06": -5.43, "DD-PBE0": -5.49, "r²SCAN": -6.16, "PBEsol": -4.93}, "principal_values_in_HSE06_MHz": [-74.6, -58.6, -58.1], "axis_of_b_in_HSE06": "0.28 0.74 0.61"}, {"nucleus": "¹⁷O", "count": 1, "place_Å": "-2.87 3.02 -0.60", "from_the_nearest_atom_with_the_most_spin_Å": 2.19, "neighbours": "4 Y at 2.19 to 2.34 Å", "spin_on_each_atom": {"HSE06": 0.072, "DD-PBE0": 0.072, "r²SCAN": 0.072, "PBEsol": 0.07}, "spin_in_its_sphere_in_HSE06": {"s": 0.002, "p": 0.02}, "isotropic_a_MHz": {"HSE06": -19.7, "DD-PBE0": -19.9, "r²SCAN": -22.2, "PBEsol": -18.8}, "core's_part_of_a_in_HSE06_MHz": 3.18, "axial_b_MHz": {"HSE06": -4.6, "DD-PBE0": -4.65, "r²SCAN": -5.11, "PBEsol": -4.29}, "principal_values_in_HSE06_MHz": [-28.9, -15.5, -14.6], "axis_of_b_in_HSE06": "-0.59 0.66 0.47", "quadrupole_coupling_eQVzz/h_MHz": {"HSE06": -0.77, "DD-PBE0": -0.78, "r²SCAN": -0.82, "PBEsol": -0.71}, "η_in_HSE06": 0.92}, {"nucleus": "¹⁷O", "count": 1, "place_Å": "-0.08 0.31 1.61", "from_the_nearest_atom_with_the_most_spin_Å": 2.46, "neighbours": "1 Si at 1.68 Å and 3 Y at 2.46 to 2.76 Å", "spin_on_each_atom": {"HSE06": 0.045, "DD-PBE0": 0.045, "r²SCAN": 0.044, "PBEsol": 0.042}, "spin_in_its_sphere_in_HSE06": {"s": 0.002, "p": 0.009}, "isotropic_a_MHz": {"HSE06": -13.6, "DD-PBE0": -13.6, "r²SCAN": -14.6, "PBEsol": -15.0}, "core's_part_of_a_in_HSE06_MHz": 1.44, "axial_b_MHz": {"HSE06": -2.32, "DD-PBE0": -2.37, "r²SCAN": -2.59, "PBEsol": -1.78}, "principal_values_in_HSE06_MHz": [-18.2, -11.3, -11.2], "axis_of_b_in_HSE06": "0.22 -0.25 0.94", "quadrupole_coupling_eQVzz/h_MHz": {"HSE06": -3.98, "DD-PBE0": -3.99, "r²SCAN": -3.81, "PBEsol": -3.66}, "η_in_HSE06": 0.08}, {"nucleus": "¹⁷O", "count": 1, "place_Å": "-0.10 -1.66 -0.46", "from_the_nearest_atom_with_the_most_spin_Å": 4.21, "neighbours": "1 Si at 1.68 Å and 3 Y at 2.51 to 2.80 Å", "spin_on_each_atom": {"HSE06": 0.03, "DD-PBE0": 0.03, "r²SCAN": 0.029, "PBEsol": 0.028}, "spin_in_its_sphere_in_HSE06": {"s": 0.001, "p": 0.007}, "isotropic_a_MHz": {"HSE06": -11.5, "DD-PBE0": -11.5, "r²SCAN": -12.1, "PBEsol": -13.5}, "core's_part_of_a_in_HSE06_MHz": 1.03, "axial_b_MHz": {"HSE06": -1.72, "DD-PBE0": -1.76, "r²SCAN": -2.01, "PBEsol": -1.37}, "principal_values_in_HSE06_MHz": [-14.9, -9.81, -9.74], "axis_of_b_in_HSE06": "-0.25 0.96 -0.16", "quadrupole_coupling_eQVzz/h_MHz": {"HSE06": -4.11, "DD-PBE0": -4.12, "r²SCAN": -3.95, "PBEsol": -3.78}, "η_in_HSE06": 0.45}, {"nucleus": "¹⁷O", "count": 1, "place_Å": "-2.84 -2.24 -3.35", "from_the_nearest_atom_with_the_most_spin_Å": 6.06, "neighbours": "4 Y at 2.20 to 2.36 Å", "spin_on_each_atom": {"HSE06": 0.01, "DD-PBE0": 0.01, "r²SCAN": 0.011, "PBEsol": 0.011}, "spin_in_its_sphere_in_HSE06": {"s": 0.001, "p": 0.006}, "isotropic_a_MHz": {"HSE06": -10.6, "DD-PBE0": -10.4, "r²SCAN": -11.6, "PBEsol": -12.2}, "core's_part_of_a_in_HSE06_MHz": 0.9, "axial_b_MHz": {"HSE06": -1.39, "DD-PBE0": -1.39, "r²SCAN": -1.5, "PBEsol": -1.36}, "principal_values_in_HSE06_MHz": [-13.3, -9.21, -9.16], "axis_of_b_in_HSE06": "0.64 0.42 0.64", "quadrupole_coupling_eQVzz/h_MHz": {"HSE06": -0.73, "DD-PBE0": -0.74, "r²SCAN": -0.81, "PBEsol": -0.72}, "η_in_HSE06": 0.47}], "agreement_between_methods": {"about": "Each is against HSE06. The overlap is 1 − Σ|s − s′|/Σ(|s| + |s′|) over all atoms, and is 1 where their spins are the same. The counts and the mean are over the shells above that have a principal value of 5 MHz or more in HSE06, and the mean is of the changes' sizes, in the principal value whose axis lies nearest to that of HSE06's largest. DD-PBE0 has nearly HSE06's share of exact exchange in this host, so their agreement is little test.", "DD-PBE0": {"overlap_of_the_atoms'_spins": 1.0, "shells_with_the_same_sign_of_a": "7 of 7", "same_strongest_shell": true, "mean_change_in_the_largest_principal_value_percent": 1}, "r²SCAN": {"overlap_of_the_atoms'_spins": 0.99, "shells_with_the_same_sign_of_a": "7 of 7", "same_strongest_shell": true, "mean_change_in_the_largest_principal_value_percent": 8}, "PBEsol": {"overlap_of_the_atoms'_spins": 0.95, "shells_with_the_same_sign_of_a": "7 of 7", "same_strongest_shell": true, "mean_change_in_the_largest_principal_value_percent": 5}}, "host_crystal": {"space_group": "Ia-3", "primitive_cell_Å": ["5.3045 5.3045 5.3045", "5.3045 -5.3045 -5.3045", "-5.3045 5.3045 -5.3045"], "supercell_matrix": [[-1, 1, 0], [0, -1, 1], [1, 2, 1]], "nearest_image_Å": 15}, "run_times": ["a rough start in PBEsol or PBEsol+U, an HSE06 relaxation, and the couplings in HSE06 and then in the three other methods, in VASP (159 atoms): 5,514 s on 32 vCPUs (Intel Xeon)."]}